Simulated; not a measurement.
{"formula": "Fe3S", "space_group": "I-4", "property": "surface energy and work function", "of": {"face": "(1 0 1)", "terminations": ["Fe, with Fe at 0.19 Å, Fe at 0.49 Å and S at 0.70 Å beneath it as cut", "Fe, with Fe at 0.30 Å, Fe at 0.48 Å and S at 0.88 Å beneath it as cut"]}, "method": {"name": "r²SCAN on a slab", "program": "dft", "known_error": "In our r²SCAN tests on four faces of Fe and Ni, work functions were 0.25 to 1.0 eV too low, and Fe's mean surface energy matched measurement; other magnets' are untested."}, "notes": ["The slab was started in the crystal's magnetic order, and no other was tried at the face.", "The surface stress is rough: in our test on one face of a metal, it went from 0.8 to 1.9 N/m with the mesh and the thickness.", "The moments are sizes, for each element's outermost atoms, however deep those lie. Each is within a sphere whose radius is about 0.4 of its atom's shortest bond, so a change in that bond at the face changes the value by that alone.", "The cut parts a slightly buckled plane of atoms, and a face that ends in the whole plane can have very different values.", "The cut breaks 49.7 Fe–Fe (2.51 to 2.93 Å) and 17.3 Fe–S (2.36 to 2.54 Å) bonds per nm², for the two new faces together.", "The slab's two sides differ, so its energy and stress are their means, and any pair of numbers is in the order of the terminations.", "The slab is bare and stoichiometric. A learned potential (PET-OMat) chose its cut and starting positions, from which r²SCAN relaxed it, with its middle held. A reconstruction may have been missed, and no other thickness was tried.", "The remaining notes are on the crystal's structure and ground state.", "r²SCAN can give a metal moments that are too large, or that the real one lacks, and can choose the wrong order.", "r²SCAN puts the magnetic metals Cr, Fe and Co too low in energy beside many of their compounds, so this crystal's energy above the hull may be too high."], "caution": "Some of these results are doubtful; see the notes after them.", "values": {"mean_surface_energy_J_per_m2": 0.59, "work_function_eV": [4.92, 4.98], "mean_tensile_surface_stress_averaged_over_directions_N_per_m": 1.3, "outer_atoms_move_out_from_slab_middle_A": [{"Fe": -1.5}, {"Fe": -0.64}], "moment_within_spheres_of_topmost_atoms_μB": [{"Fe": 3.07}, {"Fe": 2.93}], "their_moment_within_spheres_in_the_crystal_μB": [{"Fe": 2.76}, {"Fe": 2.85}]}, "structure": {"cell": {"a": 9.036, "c": 4.81}, "sites": [["Fe", "8g", 0.0397, 0.1549, 0.2189], ["Fe", "8g", 0.082, 0.6025, 0.027], ["Fe", "8g", 0.1653, 0.7187, 0.4952], ["S", "8g", 0.0515, 0.2039, 0.7376]], "relaxed_in": "r²SCAN", "starting_structure": "a calculated one from the Materials Cloud three-dimensional crystals database, as copied in the data set Massive Atomic Diversity", "slab": {"atoms": 48, "thickness_A": 12.7, "surface_cell": {"a": 6.83, "b": 6.83, "gamma": 82.9}}}, "ground_state": {"method": "r²SCAN", "program": "dft", "energy_above_hull_meV_per_atom": 191, "magnetic_order": "ferromagnetic"}, "notes_on_the_results": {"notes": ["Relaxing forms new Fe–S bonds of 2.28 Å in place of severed ones.", "It moves S atoms by up to 2.5 Å, so the values are of a face that has rearranged, and may no longer end as it was cut.", "The remaining notes are on the crystal's structure and ground state.", "Another structure of this formula, one from the Materials Project in space group Pnma, lies 23 meV per atom below the crystal."]}, "run_times": {"this_property": ["The learned potential PET-OMat, first guess at the structure, which DFT may not use (16 atoms): 12 s on 4 vCPUs (AMD EPYC).", "The learned potential PET-OMat, screening and relaxations of candidate slabs, 3 runs (at most 96 atoms): from 2.1 min (1 face) to 11 min (14 faces) on 16 vCPUs, summing to 16 min.", "r²SCAN relaxation in a fixed cell, 4 runs (spin-polarised, cell with vacuum): from 7.4 min (32 atoms, 64 k-points, 10 steps) to 16 min (48 atoms, 32 k-points, 13 steps) on 16 vCPUs (Intel Xeon), summing to 43 min.", "r²SCAN single point, 7 runs (spin-polarised): from 2.9 min (32 atoms, 144 k-points, cell with vacuum) to 8.3 min (48 atoms, 64 k-points, cell with vacuum) on 16 vCPUs (Intel Xeon), summing to 38 min.", "Together these used 26 vCPU-hours.", "These runs were for 4 cuts of its faces together."]}}